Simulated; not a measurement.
{"formula": "MgO2", "space_group": "Pa-3", "property": "dielectric response", "method": {"name": "r²SCAN perturbation theory, at 0 K", "program": "dft", "known_error": "In our tests against measurements, in r²SCAN, electronic permittivities of main-group and closed-shell compounds were typically 4% too high (65 crystals), and static ones under 20 were 4% off (85, mostly measured at room temperature)."}, "notes": ["The indices and the reflectance, at normal incidence, hold well below the gap and above the vibrations, and the polarisability is by Clausius and Mossotti's relation.", "Tensors have x along a and y in the plane of a and b, and a Born tensor is that of the atom at its site's listed position, with a row for each direction of the field.", "The listed frequencies are harmonic, at Γ and transverse, with each degenerate set given once. Stability away from Γ wasn't calculated.", "The remaining notes are on the crystal's structure and ground state.", "The gap in r²SCAN is typically 20 to 30% too narrow, by our tests."], "values": {"static_permittivity": 6.28, "electronic_permittivity": 2.85, "ionic_permittivity": 3.43, "refractive_index": 1.69, "principal_refractive_indices": [1.688, 1.688, 1.688], "birefringence": 0.0, "reflectance_below_the_gap": 0.065, "electronic_polarisability_Å3_per_formula_unit": 2.57, "static_permittivity_tensor": [[6.28, 0, 0], [0, 6.28, 0], [0, 0, 6.28]], "electronic_permittivity_tensor": [[2.85, 0, 0], [0, 2.85, 0], [0, 0, 2.85]], "born_charges_e": [{"site": "Mg", "mean": 2.04, "tensor": [[2.04, 0.2, -0.11], [-0.11, 2.04, 0.2], [0.2, -0.11, 2.04]]}, {"site": "O", "mean": -1.02, "tensor": [[-1.02, 0.09, 0.06], [0.06, -1.02, 0.09], [0.09, 0.06, -1.02]]}], "infrared_active_frequencies_cm-1": [227, 339, 385, 428, 463], "permittivity_that_each_adds": [0.24, 0.74, 0.73, 1.35, 0.37], "other_optical_frequencies_cm-1": [228, 241, 371, 415, 436, 443, 469, 903, 909], "highest_polar_longitudinal_frequency_cm-1": 599}, "structure": {"cell": {"a": 4.834}, "sites": [["Mg", "4a", 0, 0, 0], ["O", "8c", 0.4112, 0.4112, 0.4112]], "relaxed_in": "r²SCAN", "starting_structure": "a calculated one from the Materials Project"}, "ground_state": {"method": "r²SCAN", "program": "dft", "energy_above_hull_meV_per_atom": 121, "magnetic_order": "none"}, "notes_on_the_results": {"notes": ["Of the 3.43 that the ions add to the mean permittivity, 1.35 comes from the vibration at 428 cm⁻¹ (kinetic energy 56% O and 44% Mg), 0.74 from that at 339 cm⁻¹ (55% O and 45% Mg) and 0.73 from that at 385 cm⁻¹ (92% Mg). The lowest vibration that adds 0.1 or more is at 227 cm⁻¹ (50% Mg and 50% O), and adds 0.24. The polar vibrations' mean frequency, weighted by what each adds and taken over inverse squares, is 370 cm⁻¹.", "The lowest optical vibration's kinetic energy is 50% Mg and 50% O, and the highest one's 100% O.", "The structure's symmetry forbids piezoelectricity."]}, "run_times": {"this_property": ["r²SCAN DFPT Γ-point phonons, permittivity and Born charges with their ground state (12 atoms, 5×5×5 k-mesh): 76 s on 16 vCPUs (Intel Xeon)."]}}